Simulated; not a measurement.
{"formula": "C11H15BO3", "space_group": "P-1", "property": "Bader charges", "method": {"name": "r²SCAN+rVV10, with Bader's analysis of the density", "program": "our DFT code", "known_error": "In our tests on over 100 crystals, our DFT code's and VASP's mean charges of an element differed by 0.01 e in the median, and by about 0.3 e at most, in perchlorates, where our DFT code's match a calculation with all the electrons."}, "notes": ["Sites are numbered by element in the order of the structure's list, and are given only where an element's atoms differ by 0.05 e or more.", "A Bader charge is not an oxidation state: in a salt it's usually smaller, and in an alloy it also counts how the atoms share the space.", "Our own script averages the atoms' charges, and gives any maximum of the density on a bond between two like atoms of a non-metal or metalloid to those atoms.", "The remaining notes are on the crystal's structure and ground state.", "In a crystal of molecules, the gap in r²SCAN+rVV10 was typically 35 to 45% narrower than by G₀W₀ in our tests."], "values": {"mean_charges_e": {"C": 0.01, "H": 0.11, "B": 2.3, "O": -1.35}, "charges_of_unlike_sites_e": {"C1": 0.49, "C2": -0.05, "C3": -0.06, "C4": -0.04, "C5": -0.65, "C6": 0.06, "C7": -0.05, "C8": -0.05, "C9": 0.01, "C10": -0.03, "C11": 0.47, "H1": 0.03, "H2": 0.04, "H3": 0.02, "H4": 0.0, "H5": 0.64, "H6": 0.05, "H7": 0.02, "H8": 0.01, "H9": 0.07, "H10": 0.04, "H11": 0.05, "H12": 0.03, "H13": 0.02, "H14": 0.01, "H15": 0.63, "O1": -1.14, "O2": -1.46, "O3": -1.44}, "mean_basin_volumes_Å3": {"C": 9.7, "H": 5.9, "B": 2.1, "O": 15.9}}, "structure": {"cell": {"a": 7.617, "b": 8.328, "c": 8.529, "alpha": 78.83, "beta": 69.42, "gamma": 79.79}, "sites": [["C", "2i", 0.0403, 0.3003, 0.1754], ["C", "2i", 0.078, 0.4515, 0.2249], ["C", "2i", 0.0785, 0.7409, 0.3356], ["C", "2i", 0.0912, 0.4467, 0.717], ["C", "2i", 0.095, 0.2991, 0.6597], ["C", "2i", 0.1719, 0.7055, 0.7362], ["C", "2i", 0.2479, 0.4935, 0.2215], ["C", "2i", 0.2474, 0.6399, 0.2778], ["C", "2i", 0.2533, 0.5241, 0.7225], ["C", "2i", 0.2567, 0.7985, 0.8227], ["C", "2i", 0.3074, 0.0981, 0.0959], ["H", "2i", 0.0737, 0.3119, 0.0376], ["H", "2i", 0.0809, 0.8553, 0.3776], ["H", "2i", 0.1873, 0.7693, 0.6079], ["H", "2i", 0.1775, 0.9208, 0.8378], ["H", "2i", 0.2091, 0.1154, 0.4064], ["H", "2i", 0.2711, 0.0765, -0.0108], ["H", "2i", 0.2504, 0.7337, 0.9487], ["H", "2i", 0.2939, 0.467, 0.8342], ["H", "2i", 0.3777, 0.6749, 0.2783], ["H", "2i", 0.3792, 0.4135, 0.1781], ["H", "2i", 0.3729, -0.0163, 0.1492], ["H", "2i", 0.38, 0.5095, 0.6125], ["H", "2i", 0.4077, 0.1898, 0.0505], ["H", "2i", 0.4034, 0.8158, 0.7491], ["H", "2i", 0.4694, 0.9128, 0.4032], ["B", "2i", 0.28, 0.1813, 0.5894], ["O", "2i", 0.142, 0.1496, 0.227], ["O", "2i", 0.2958, 0.0817, 0.4725], ["O", "2i", 0.4286, 0.1716, 0.6455]], "relaxed_in": "r²SCAN+rVV10", "starting_structure": "a measured one from the Crystallography Open Database"}, "ground_state": {"method": "r²SCAN+rVV10", "program": "our DFT code", "energy_above_hull_meV_per_atom": 150, "magnetic_order": "none"}, "notes_on_the_results": {"notes": ["The remaining notes are on the crystal's structure and ground state.", "Its volume ends 9% smaller than in the measured structure from which it began. The calculation leaves out thermal and zero-point expansion."]}, "run_times": {"this_property": ["Our DFT code, r²SCAN+rVV10 single point with Bader charges (60 atoms, 80 k-points): 33 s on 16 vCPUs (AMD EPYC)."]}}